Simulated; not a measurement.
{"property": "adsorption energy", "adsorbate": "Zr(NEtMe)4", "adsorbate_name": "tetrakis(ethylmethylamido)zirconium", "adsorbate_formula": "C12H32N4Zr", "surface": "bare cubic TaN(100), distorted", "series": ["Adsorption of compounds of Zr on bare cubic TaN(100), distorted, changing the ligands"], "definition": "The energy of the slab with one adsorbate, less those of the relaxed clean slab and the free adsorbate, so that a negative one means binding. It has no zero-point, thermal or spin–orbit term.", "method": "Plane-wave PAW DFT, with a dipole correction and Gaussian smearing of 0.2 eV, extrapolated to none. r²SCAN+rVV10 relaxed the slabs at a cutoff of 570 eV with a Γ-centred 3×3 mesh. rev-vdW-DF2 and vdW-DF2 each relaxed the lowest structure and its references again, with no search of its own (so a looser form may be lower in it) and with the slab scaled to its own lattice, at 510 eV (570 for vdW-DF2). The free adsorbate is in a box, at Γ with 0.01 eV of smearing, relaxed from a conformer that the learned potential OrbMol chose. The DFT code's cutoffs are the middle of a smooth edge, and its single points have its search for lower electronic states. The slab's runs have no spin.", "slab": "The slab was cut from the bulk crystal, with 3 atomic layers. The lowest is held at the bulk's places. The best arrangements from annealing with the learned potential PET-MAD-S were at most 0.01 eV lower in DFT. Its cell has 48 Ta and 48 N, and one adsorbate on one side, which is 0.65 per nm².", "search": "The learned potential PET-MAD with D3 and another learned potential proposed poses from 240 starts and 48 further moves. DFT took a few steps in 10 trials, and went on to relax 2. The search was for the whole molecule, and didn't look for its reactions, whose products may lie much lower. Starts were put in contact, so a barrier may lie between the gas and a structure here.", "known_errors": "Against 5 measured energies of small molecules on RuO₂, IrO₂ and TiN, r²SCAN+rVV10 failed our check. It missed them by 0.47 eV on average (41% of their mean), mostly binding too strongly. The other methods' errors in the energies were 31% in rev-vdW-DF2, 17% in vdW-DF2 and 36% in RPBE. None of those adsorbates had Zr. Against the RPA on its own structures, on Cu, Ru, Mo and TiN, r²SCAN+rVV10 bound molecules more strongly by 0.42 eV on average (44%, in 38 cases), and atoms and radicals by 0.45 eV (12%, in 17). rev-vdW-DF2 did so by 21% and 13%. In 70 random cases, two searches that were at least as thorough as this one differed by over 0.05 eV in five (by up to 1.2 eV, or about 50%), and in a sixth only one of them found a minimum with the molecule whole. So a lower structure is missed in a few per cent or more. In 25 cases, 1.3 to 2 times the area moved the energy by 0.02 eV on average (1%), and 0.19 at most. On ten metallic faces two more held layers moved CO's and O's energies by 0.06 eV on average (2%), and by 0.13 at most. ", "notes": ["Real cubic TaN has vacancies. This perfect, thin slab distorts, which lifts one top N in four and lowers the energy by about 0.17 eV for each top Ta. That pattern is this cell's, not a measured one, and an adsorbate can change it.", "The energies here count from a higher, metastable form."], "adsorption_energy_eV": {"r²SCAN+rVV10": -3.91, "rev-vdW-DF2": -3.28, "vdW-DF2": -2.24}, "agreement": "The 3 functionals agree on the sign. They span 1.67 eV, or 43% of r²SCAN+rVV10's value.", "log10_of_the_desorption_rate_per_s": {"about": "Only an estimate, which takes the binding energy for the barrier. Its prefactor of 1e16 per second is assumed, and could be off by two or three powers of ten. Each 0.1 eV of error in the energy is about another, and r²SCAN+rVV10 mostly binds too strongly, so the true rate is probably higher, and may lie outside the range. A reaction may come first.", "150 °C": {"r²SCAN+rVV10": -31, "range_over_the_functionals": [-31, -11]}, "300 °C": {"r²SCAN+rVV10": -18, "range_over_the_functionals": [-18, -4]}}, "in_r²SCAN+rVV10": {"geometry": {"about": "A bond here is a distance within 0.4 Å of the sum of two covalent radii, or 0.3 Å with H.", "binding": "Its Zr is bonded to 1 N of the surface; 3 of its N are each bonded to 1 Ta of the surface.", "bonds_to_the_surface": {"adsorbate Zr (which had bonds to 4 N) to surface N (which had bonds to 5 Ta)": {"ang": [2.09], "bond_index_ICOBI": [0.75]}, "adsorbate N (which had bonds to 2 C and 1 Zr) to surface Ta (which had 5 N among its neighbours)": {"ang": [2.33, 2.34, 2.34], "bond_index_ICOBI": [0.45, 0.46, 0.43]}}, "height_of_its_lowest_N_over_the_outermost_N_ang": 1.91, "its_most_changed_bonds_free_and_adsorbed_ang": {"Zr–N": [[2.063, 2.322], [2.076, 2.332], [2.072, 2.183], [2.054, 2.107]], "C–N": [[1.449, 1.483], [1.45, 1.482], [1.45, 1.477], [1.449, 1.473]], "C–H": [[1.104, 1.094], [1.101, 1.109], [1.101, 1.094], [1.103, 1.097]]}, "largest_move_in_the_slab_but_for_H_ang": {"N": 0.59}, "shortest_distance_to_its_periodic_images_ang": 4.08}, "parts_of_the_energy_eV": {"straining_the_slab": 1.01, "straining_the_adsorbate": 2.52, "between_its_periodic_images_without_the_slab": -0.02, "joining_the_two_in_those_shapes": -7.42}, "rVV10's_term_within_the_whole_eV": -1.56, "bader_charges_e": {"net_on_the_adsorbate's_atoms": -0.3, "at_its_closest_bonds_before_and_after": {"adsorbate Zr (which had bonds to 4 N)": [2.37, 2.29], "surface N (which had bonds to 5 Ta)": [-1.76, -1.72], "adsorbate N (which had bonds to 2 C and 1 Zr)": [-1.26, -1.23], "surface Ta (which had 5 N among its neighbours)": [1.81, 1.96]}}, "dipole_of_the_free_adsorbate_debye": 0.41, "work_function_clean_and_covered_eV": [3.35, 2.44], "d_band_centre_of_the_clean_site_from_the_fermi_level_eV": {"Ta": 0.54}, "other_relaxed_structures": [{"binding": "Its Zr is bonded to 1 N of the surface; 3 of its N are each bonded to 1 Ta of the surface. Within the slab 1 Ta–N bond opened.", "closest_bonds": ["adsorbate Zr (which had bonds to 4 N) to surface N (which had bonds to 5 Ta), 2.11 Å", "adsorbate N (which had bonds to 2 C and 1 Zr) to surface Ta (which had 5 N among its neighbours), 2.33 Å"], "energy_from_the_same_zero_eV": -3.72}], "structure": {"about": "In Å, from the slab's nearest atom, with z along the outward normal.", "cell_ang": [[12.409, 0.0, 0.0], [0.0, 12.409, 0.0], [0.0, 0.0, 29.0]], "adsorbate": ["Zr 0.51 -0.55 1.95", "C 3.19 3.29 2.47", "C 2.89 1.81 2.25", "N 1.57 1.49 1.64", "C 0.54 2.33 2.27", "H 3.02 3.86 1.55", "H 2.59 3.72 3.27", "H 4.24 3.40 2.73", "H 3.00 1.30 3.22", "H 3.67 1.40 1.59", "H -0.46 2.01 1.96", "H 0.59 2.27 3.36", "H 0.61 3.39 1.97", "C -1.12 0.80 5.77", "C -0.92 -0.51 5.01", "N 0.14 -0.50 4.03", "C 1.44 -0.40 4.67", "H -1.31 1.62 5.08", "H -0.24 1.06 6.36", "H -1.96 0.73 6.45", "H -0.73 -1.31 5.75", "H -1.86 -0.77 4.51", "H 1.61 0.56 5.17", "H 2.25 -0.52 3.94", "H 1.58 -1.20 5.42", "C -2.84 0.56 2.31", "C -2.83 -0.94 2.12", "N -1.58 -1.54 1.62", "C -1.54 -2.90 2.19", "H -2.62 1.10 1.39", "H -2.11 0.86 3.07", "H -3.83 0.89 2.64", "H -3.08 -1.40 3.09", "H -3.68 -1.23 1.46", "H -0.67 -3.45 1.84", "H -2.43 -3.48 1.88", "H -1.52 -2.87 3.29", "C 1.73 -3.69 3.46", "C 1.90 -3.47 1.96", "N 2.03 -2.05 1.53", "C 3.37 -1.62 1.94", "H 1.56 -4.76 3.64", "H 0.88 -3.14 3.84", "H 2.62 -3.40 4.02", "H 1.04 -3.91 1.45", "H 2.80 -4.01 1.61", "H 4.14 -2.21 1.40", "H 3.56 -1.80 3.00", "H 3.53 -0.56 1.73"], "nearest_atoms_of_the_slab": ["N 0.00 0.00 0.00", "Ta -1.34 -1.60 -0.69", "Ta 1.57 1.38 -0.69", "Ta 1.61 -1.66 -0.74", "N 0.07 -3.29 -0.59", "N 3.27 -0.12 -0.70", "Ta 4.92 -1.59 -0.88", "N -2.99 -0.13 -0.75", "N 3.22 2.96 -0.80", "Ta -4.67 -1.61 -0.88", "Ta 1.56 -4.90 -0.89", "N 3.23 -3.26 -0.84", "Ta -1.34 1.34 -0.90", "N 0.07 3.00 -0.58", "N -3.00 -3.23 -0.78", "Ta 4.92 1.32 -0.86", "N -3.00 2.96 -0.79", "Ta 1.55 4.62 -0.88", "N 0.12 -6.34 -0.11", "Ta -4.66 1.35 -0.89", "N -6.06 -0.13 -0.14", "N 6.30 -3.25 -0.54", "N 3.25 6.06 -0.66", "Ta -1.31 -4.93 -0.86", "Ta 4.90 4.61 -0.86", "Ta 4.91 -4.90 -0.86", "Ta -1.30 4.62 -0.86", "N 6.30 2.97 -0.52"]}}, "as_the_other_functionals_relaxed_it": {"rev-vdW-DF2": {"lattice_longer_by_percent": 0.4, "bond_from_its_Zr_to_N_ang": 2.13}, "vdW-DF2": {"lattice_longer_by_percent": 2.9, "bond_from_its_Zr_to_N_ang": 2.13}}, "orbital_levels_from_the_vacuum_eV": {"about": "An empty level within 1.2 eV of the vacuum is left out.", "r²SCAN+rVV10": {"free_adsorbate": {"highest_filled": -4.65}}}, "runs_below": "They are those on the slab with its adsorbate, and any that ran out of memory. The references' had like inputs, and are left out with their warnings. The first steps were stopped after six on purpose, which the DFT code can call a failure.", "run_times": ["run in the DFT code that needed more memory, 4 runs: 142 to 202 s each on 8 vCPUs (AMD EPYC).", "relaxations with a learned potential, and not DFT (145 atoms): 53 s on one shared H100.", "search for poses with the learned potential PET-MAD-S 1.6.0 and D3 (145 atoms): 2,717 s on 16 vCPUs (AMD EPYC).", "r²SCAN+rVV10 first steps from several poses in the DFT code, 3 runs (145 atoms): 1,924 to 3,701 s each on 16 vCPUs (AMD EPYC).", "r²SCAN+rVV10 relaxation, 2 runs (145 atoms): 2,370 to 3,889 s each on 16 vCPUs (AMD EPYC).", "run in the DFT code that needed more memory, 2 runs: 624 to 859 s each on 16 vCPUs (AMD EPYC).", "r²SCAN+rVV10 single point (145 atoms): 787 s on 32 vCPUs (AMD EPYC).", "r²SCAN+rVV10 single point (145 atoms): 600 s on 16 vCPUs (AMD EPYC).", "rev-vdW-DF2 relaxation (145 atoms): 2,009 s on 16 vCPUs (AMD EPYC).", "rev-vdW-DF2 single point (145 atoms): 217 s on 16 vCPUs (AMD EPYC).", "vdW-DF2 relaxation (145 atoms): 921 s on 16 vCPUs (AMD EPYC).", "vdW-DF2 single point (145 atoms): 269 s on 16 vCPUs (AMD EPYC)."]}